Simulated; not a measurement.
{"formula": "RbHgAsSe3", "space_group": "P2_1/m", "property": "orbital make-up of the electronic states", "method": {"name": "r²SCAN+rVV10, with Löwdin's projections of the states", "program": "our DFT code", "known_error": "In our tests on 61 crystals, our DFT code and VASP agreed within 0.05 eV on a centre and 1 point on a share nine times in ten, but another choice of orbitals often changes a share by 10 to 60% of itself, and typically moves a centre by 0.1 eV, or by 0.3 for an early metal's d and 0.7 for a metal's p."}, "notes": ["Our DFT code projects the states on free atoms' orbitals, made orthogonal by Löwdin's method, and our own script averages over energy, so counts and shares are approximate.", "A shell's centre is the mean energy of the middle 80% of its filled states, over all its element's atoms, and its marks are the means around their 10% and 90% points. Its count includes its share of the bonds, so a formally empty shell has one too.", "Energies are from the valence-band top, and states are counted down to −17 eV. A shell may have gaps between its marks, so its centre is a mean and needn't be a level. Weight in a distant band can pull a mark far out, and the centre too.", "The shares of the highest filled and the lowest empty state are means over any states that are degenerate with them. Those within 0.3 eV can differ, since a flatter band nearby can outweigh that state.", "The rest of the states lies in shells that aren't named, such as most elements' outer s, or in no orbital, as between the atoms. Most metals' empty p shells aren't projected on, so their neighbours' counts and shares take in part of that weight.", "These states are calculated without spin–orbit coupling, which would split Hg 5d, Rb 4p and Se 4p.", "The remaining notes are on the crystal's structure and ground state.", "Without spin–orbit coupling, a narrow gap in r²SCAN+rVV10 of a compound of Sb, Te, Hg or Tl can be too wide as well as too narrow."], "caution": "The crystal's structure or ground state is in some doubt; see the notes after the results.", "values": {"filled_shells": {"Rb 4p": {"electrons_per_atom": 6.0, "centre_eV": -10.86, "lower_mark_eV": -11.0, "upper_mark_eV": -10.7}, "Hg 5d": {"electrons_per_atom": 10.0, "centre_eV": -6.49, "lower_mark_eV": -6.8, "upper_mark_eV": -5.5}, "As 4s": {"electrons_per_atom": 1.9, "centre_eV": -9.99, "lower_mark_eV": -14.2, "upper_mark_eV": -1.9}, "As 4p": {"electrons_per_atom": 2.7, "centre_eV": null, "lower_mark_eV": null, "upper_mark_eV": -2.0}, "Se 4p": {"electrons_per_atom": 4.7, "centre_eV": -2.06, "lower_mark_eV": -5.4, "upper_mark_eV": -0.5}}, "shares_within_0.3_eV_of_the_valence_band_top_percent": {"Se 4p": 85, "As 4s": 5, "Hg 5d": 4, "As 4p": 2, "the rest": 3}, "shares_within_0.3_eV_of_the_conduction_band_bottom_percent": {"As 4p": 55, "Se 4p": 28, "the rest": 16}, "shares_of_the_highest_filled_state_percent": {"Se 4p": 89, "Hg 5d": 8, "As 4p": 1, "the rest": 2}, "shares_of_the_lowest_empty_state_percent": {"As 4p": 59, "Se 4p": 23, "the rest": 18}}, "structure": {"cell": {"a": 7.994, "b": 4.103, "c": 10.921, "beta": 109.14}, "sites": [["Rb", "2e", 0.2727, 0.25, 0.3007], ["Hg", "2e", 0.0989, 0.25, 0.6331], ["As", "2e", 0.6816, 0.25, 0.1096], ["Se", "2e", 0.0912, 0.25, 0.8732], ["Se", "2e", 0.5578, 0.25, 0.8797], ["Se", "2e", 0.7499, 0.25, 0.4476]], "relaxed_in": "r²SCAN+rVV10", "starting_structure": "a calculated one from the Alexandria database"}, "ground_state": {"method": "r²SCAN+rVV10", "program": "our DFT code", "energy_above_hull_meV_per_atom": 43, "magnetic_order": "none"}, "notes_on_the_results": {"notes": ["Part of As 4p lies far down, among the s bands, which pull its lower mark down to −10.6 eV, and can pull its centre too, which comes out at −4.10 eV, so neither is given as a value.", "The highest energy at which Rb 4p holds most of the states is −10.72 eV, and the next band begins 0.25 eV above that.", "The remaining notes are on the crystal's structure and ground state.", "The crystal's relaxation moved far from the starting structure."]}, "run_times": {"this_property": ["Our DFT code, r²SCAN+rVV10 single point with density of states (12 atoms, 72 k-points, 672-point k-mesh for the density of states): 54 s on 16 vCPUs (Intel Xeon)."]}}